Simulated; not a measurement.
{"formula": "Ac2ONF", "space_group": "P3m1", "property": "orbital make-up of the electronic states", "method": {"name": "r²SCAN, with Löwdin's projections of the states", "program": "our DFT code", "known_error": "In our tests on 61 crystals, our DFT code and VASP agreed within 0.05 eV on a centre and 1 point on a share nine times in ten, but another choice of orbitals often changes a share by 10 to 60% of itself, and typically moves a centre by 0.1 eV, or by 0.3 for an early metal's d and 0.7 for a metal's p."}, "notes": ["Our DFT code projects the states on free atoms' orbitals, made orthogonal by Löwdin's method, and our own script averages over energy, so counts and shares are approximate.", "A shell's centre is the mean energy of the middle 80% of its filled states, over all its element's atoms, and its marks are the means around their 10% and 90% points. Its count includes its share of the bonds, so a formally empty shell has one too.", "What a shell has below the lowest energy that is counted, as in the 2s bands of N, O and F, is left out, so its count can be short.", "Energies are from the valence-band top, and states are counted down to −12 eV. A shell may have gaps between its marks, so its centre is a mean and needn't be a level. Weight in a distant band can pull a mark far out, and the centre too.", "The shares of the highest filled and the lowest empty state are means over any states that are degenerate with them. Those within 0.3 eV can differ, since a flatter band nearby can outweigh that state.", "The d shell of Ac is wide enough to take in part of the neighbours' states, so its weight in the filled states can be too high.", "The f shell of Ac is empty in the free atom, so its count is mixed in from other states, and its weight in the filled states depends much on the projection.", "r²SCAN puts the empty f levels of Ac too low, so their share of the lowest empty states can be too high.", "The values leave out spin–orbit coupling.", "The remaining notes are on the crystal's structure and ground state.", "The gap in r²SCAN is typically 20 to 30% too narrow, by our tests.", "With spin–orbit coupling a gap in r²SCAN is usually too narrow, so it needn't be nearer the real one than the gap without."], "caution": "Some of these results are doubtful; see the notes after them.", "values": {"filled_shells": {"Ac 6d": {"electrons_per_atom": 1.3, "centre_eV": -2.45, "lower_mark_eV": -7.2, "upper_mark_eV": -0.5}, "Ac 5f": {"electrons_per_atom": 0.4, "centre_eV": -2.29, "lower_mark_eV": -7.2, "upper_mark_eV": -0.3}, "O 2p": {"electrons_per_atom": 4.6, "centre_eV": -2.87, "lower_mark_eV": -3.3, "upper_mark_eV": -2.2}, "N 2p": {"electrons_per_atom": 3.8, "centre_eV": -0.88, "lower_mark_eV": -1.5, "upper_mark_eV": -0.2}, "F 2p": {"electrons_per_atom": 5.5, "centre_eV": -5.54, "lower_mark_eV": -5.7, "upper_mark_eV": -5.0}}, "shares_within_0.3_eV_of_the_valence_band_top_percent": {"N 2p": 65, "Ac 6d": 17, "Ac 5f": 7, "O 2p": 3, "the rest": 7}, "shares_within_0.3_eV_of_the_conduction_band_bottom_percent": {"Ac 5f": 14, "N 2p": 1, "Ac 6d": 1, "O 2p": 1, "the rest": 82}, "shares_of_the_highest_filled_state_percent": {"N 2p": 60, "Ac 6d": 21, "O 2p": 6, "Ac 5f": 6, "the rest": 8}, "shares_of_the_lowest_empty_state_percent": {"Ac 5f": 14, "Ac 6d": 1, "the rest": 85}}, "structure": {"cell": {"a": 4.241, "c": 6.146}, "sites": [["Ac", "1a", 0, 0, 0], ["Ac", "1b", "1/3", "2/3", 0.4825], ["O", "1a", 0, 0, 0.4168], ["N", "1b", "1/3", "2/3", 0.0893], ["F", "1c", "2/3", "1/3", 0.7134]], "relaxed_in": "r²SCAN", "starting_structure": "a calculated one from the Alexandria database"}, "ground_state": {"method": "r²SCAN", "program": "our DFT code", "energy_above_hull_meV_per_atom": 16, "magnetic_order": "none"}, "notes_on_the_results": {"notes": ["The rest of the states lies in shells that aren't named, such as most elements' outer s, or in no orbital, as between the atoms. At the conduction-band bottom it is so large that the named shells are a poor description. Most metals' empty p shells aren't projected on, so their neighbours' counts and shares take in part of that weight."]}, "run_times": {"this_property": ["Our DFT code, r²SCAN single point with density of states (5 atoms, 196 k-points, 2,025-point k-mesh for the density of states): 59 s on 4 vCPUs (Intel Xeon)."]}}